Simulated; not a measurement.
{"formula": "Y2GeP", "space_group": "Cmcm", "property": "electric field gradients and quadrupole couplings", "method": {"name": "r²SCAN", "program": "dft", "known_error": "In our tests on 74 crystals, 83 quadrupole couplings of various elements lay typically 10% from the measured ones, and within 25% four times in five, though small ones can be far off."}, "notes": ["The gradients are for atoms at rest. Vzz is the tensor's principal value of largest size. A coupling is the size of eQVzz/h, for the isotope's tabulated quadrupole moment Q (Stone, IAEA, INDC(NDS)-0833, 2021). A site's number counts its element's sites in the structure's order."], "caution": "Some of these results are doubtful; see the notes after them.", "structure": {"cell": {"a": 4.158, "b": 22.266, "c": 3.972}, "sites": [["Y", "4c", 0, 0.0664, 0.25], ["Y", "4c", 0, 0.3125, 0.25], ["Ge", "4c", 0, 0.4581, 0.25], ["P", "4c", 0, 0.1879, 0.25]], "relaxed_in": "r²SCAN", "starting_structure": "a calculated one from the Alexandria database"}, "values": {"sites": {"Y1": {"Vzz_1e21_V_per_m2": -2.25, "asymmetry": 0.21}, "Y2": {"Vzz_1e21_V_per_m2": 2.37, "asymmetry": 0.11}, "Ge": {"Vzz_1e21_V_per_m2": -13.1, "asymmetry": 0.19, "Vzz_axis": "along a", "isotope": "73Ge", "quadrupole_coupling_size_MHz": 61.9, "highest_NQR_line_MHz": 10.3}, "P": {"Vzz_1e21_V_per_m2": -1.7, "asymmetry": 0.23}}}, "ground_state": {"method": "r²SCAN", "program": "dft", "energy_above_hull_meV_per_atom": 8, "magnetic_order": "none"}, "notes_on_the_results": {"notes": ["By Löwdin's projections, Ge's p orbital along the axis of Vzz holds 1.18 electrons, and the two across it 0.94 each on average. These counts move charge from anions to cations, so they compare only between sites with like neighbours, and to about 0.03 electron. In our tests such counts followed large changes of a gradient, but not always those of about 10%.", "At Y1, Y2 and P, a coarser mesh of k-points may change the gradient by up to a quarter, or by 0.04 × 10²¹ V/m² where it is small."]}, "run_times": {"this_property": ["r²SCAN single point with electric field gradients, 2 runs (8 atoms): 10 s (990 k-points) and 17 s (2,340 k-points) on 16 vCPUs (AMD EPYC).", "r²SCAN single point (8 atoms, 528 k-points): 23 s on 4 vCPUs (AMD EPYC).", "Together these used 8.7 vCPU-minutes."]}}